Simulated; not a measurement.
{"material": "amorphous Ge₃₈Se₅₄S₈", "nominal_atomic_percent": {"Ge": 38.0, "S": 8.0, "Se": 54.0}, "how_its_cells_were_made": "A learned potential (a NEP) cooled 6 melts of about 100 atoms (starting temperature 1200 K) at 0.7 K/ps, under 0.3 GPa, and another, PET-MAD, annealed them. VASP, in r²SCAN+rVV10 without spin, then relaxed each glass's atoms and volume at 0 K. The melts were cooled under a load, which was chosen to bring six trial glasses near their measured densities. So fast a quench leaves more disorder than a real glass has, and the composition may really crystallise or unmix.", "cell": "Number 5 of 6. One cell's values scatter about the glass's.", "atoms_in_the_cell": {"Ge": 38, "S": 8, "Se": 54}, "structure": {"method": "A learned potential's quench, last relaxed in r²SCAN+rVV10 by our DFT code.", "cubic_cell_side_angstrom": 14.21, "positions_angstrom": {"Ge": [[12.52, 9.47, 9.48], [3.13, 4.93, 4.18], [7.59, 12.74, 3.13], [11.25, 10.81, 12.74], [3.78, 6.03, 6.36], [0.86, 5.48, 8.18], [0.36, 12.36, 8.04], [10.85, 13.58, 0.53], [8.73, 4.04, 8.71], [2.54, 0.23, 13.76], [14.1, 11.93, 11.36], [1.16, 3.06, 12.37], [12.59, 8.97, 13.96], [5.49, 6.3, 13.13], [9.51, 2.65, 11.27], [1.83, 11.39, 2.03], [14.02, 6.19, 10.99], [8.63, 13.69, 12.71], [3.91, 9.59, 14.02], [6.26, 9.14, 11.23], [2.4, 0.32, 10.28], [8.89, 12.2, 6.3], [7.94, 5.89, 5.89], [12.89, 9.87, 3.47], [3.74, 13.77, 8.24], [11.77, 6.73, 1.96], [10.13, 12.58, 2.85], [5.47, 7.07, 3.71], [5.07, 10.15, 1.91], [10.91, 4.35, 3.62], [9.72, 2.39, 0.75], [5.07, 13.7, 5.09], [5.71, 5.97, 9.54], [7.02, 12.32, 9.56], [12.05, 10.39, 7.18], [14.06, 3.23, 5.36], [1.06, 2.53, 2.42], [4.03, 3.55, 0.72]], "S": [[12.32, 4.53, 1.89], [1.79, 10.41, 0.03], [14.1, 11.75, 3.06], [12.73, 12.54, 6.83], [3.47, 6.65, 2.81], [2.96, 13.14, 11.99], [2.52, 2.52, 10.62], [7.65, 2.56, 9.97]], "Se": [[0.74, 4.85, 3.78], [6.76, 8.58, 2.47], [7.35, 7.75, 12.81], [6.01, 4.84, 0.74], [12.77, 12.32, 13.96], [1.71, 7.1, 6.7], [7.97, 10.17, 9.93], [10.32, 13.6, 5.04], [11.71, 11.69, 10.47], [4.51, 1.58, 13.73], [10.33, 6.67, 3.86], [3.35, 10.4, 3.56], [0.3, 1.19, 4.35], [6.17, 12.12, 1.28], [0.37, 1.09, 13.39], [2.08, 4.55, 14.03], [4.94, 10.79, 12.26], [13.8, 7.97, 2.32], [7.93, 0.79, 0.39], [11.87, 1.52, 1.01], [10.87, 3.81, 9.71], [8.99, 11.44, 13.34], [2.13, 13.02, 6.64], [13.29, 4.17, 12.09], [3.39, 7.38, 13.44], [5.15, 7.92, 5.93], [1.02, 3.22, 7.42], [10.8, 7.32, 14.14], [11.78, 3.66, 5.76], [0.07, 14.06, 9.81], [6.62, 13.78, 11.39], [4.58, 4.55, 7.99], [6.8, 0.68, 3.82], [5.17, 1.01, 7.1], [12.96, 6.37, 8.8], [13.25, 9.02, 5.63], [10.44, 0.49, 11.54], [9.49, 4.02, 13.22], [7.99, 6.34, 8.97], [8.37, 3.53, 6.45], [6.48, 5.01, 4.11], [3.7, 2.83, 3.05], [10.63, 10.17, 2.83], [0.7, 10.33, 9.26], [2.65, 13.64, 1.79], [6.82, 11.59, 5.2], [5.47, 4.64, 11.48], [4.7, 8.07, 9.76], [8.52, 13.55, 8.2], [9.74, 10.05, 6.66], [4.89, 11.72, 8.69], [2.01, 5.72, 10.24], [9.06, 3.04, 2.94], [0.02, 8.14, 12.24]]}}, "density": {"method": "The volume that VASP's r²SCAN+rVV10 gave after the learned potential's quench.", "known_error": "It was about 4% under the measured density in 32 chalcogenide glasses and films.", "g_per_cm3": 4.21}, "thermal_conductivity": {"method": "Calculated by the harmonic theory of Allen and Feldman, in r²SCAN+rVV10 without spin, by our plane-wave PAW DFT code. That relaxed the cell's atoms again at its volume, to 0.003 eV/Å, and found its force constants by perturbation theory, at 300 eV and Γ. They were interpolated to 4×4×4 wavevectors, with the long-ranged forces of the Born charges. A mode's diffusivity sums its couplings to the others by the heat flux, and we gave that sum's delta function a Gaussian's standard deviation of 0.45 meV, which is four spacings of the lower half of the modes. The modes have Bose–Einstein statistics, and the structure is frozen at every temperature. Anharmonicity, the long free paths of sound waves, any electrons' heat and a film's interfaces are left out.", "known_error": "It usually reads low, and it failed its check on changes. For about 35 chalcogenide glasses and films at room temperature, it gave a median of about 0.75 of the measured value, and 0.6 to 1.15 for eight in ten. Most bulk selenides read about 0.7, as did Ge₂Sb₂Te₅, the best-measured film, while one laboratory's films and two Te-rich glasses mostly read high. It followed the changes among bulk Ge–Ga–Se glasses, but among like tellurides it did worse than assuming none. Other temperatures are unchecked, and many such glasses soften or crystallise below 600 K.", "at_300_k_w_per_m_k": 0.177, "along_x_y_and_z_at_300_k_w_per_m_k": [0.152, 0.17, 0.208], "by_temperature_w_per_m_k": {"100 K": 0.154, "150 K": 0.166, "200 K": 0.172, "250 K": 0.175, "300 K": 0.177, "400 K": 0.178, "500 K": 0.179, "600 K": 0.18}}, "dielectric_response": {"method": "Perturbation theory in r²SCAN+rVV10 by our DFT code, on one shifted k-point, with the ions' part from the harmonic modes at Γ. One soft mode can dominate that part in a cell.", "known_error": "These weren't checked against measurements, and defect levels in a quenched cell's gap can inflate them. In 99 chalcogenide cells the electronic constant was a median 6% above that of a method in VASP, and the static one 9%. In this cell, the program warned that the k-points may be too few for this response.", "electronic_dielectric_constant": 7.24, "static_dielectric_constant": 11.0, "mean_born_charges_e": {"Ge": 2.32, "S": -1.49, "Se": -1.42}}, "run_times": ["r²SCAN+rVV10 relaxation, perturbation theory with a field and Allen–Feldman sums in our DFT code (100 atoms): 892 s on 16 vCPUs (AMD EPYC)."]}